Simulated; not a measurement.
{"material": "Rh(111) on ScPO₄(100) (zircon structure)", "family": "metal films on oxides and halides", "design": {"metal": "Rh(111)", "substrate": "ScPO4(100)"}, "interface": "Rh(111) on ScPO₄(100) (zircon structure)", "metal_structure": "fcc", "model": "A clean film on a clean face, at 0 K. It is strained to a common cell with at least six of its atoms to a layer, and never to a smaller one or a multiple of that, even where the two lattices match, so it usually meets the face at many different sites. The work of adhesion is the work to part them, or twice the metal's surface energy if that is less. The contact angle follows from it by the Young–Dupré equation.", "method": "r²SCAN+rVV10 with PAW at 450 eV, in the DFT code. The learned potential PET-MAD searched for the face's reconstruction and the film's placing, and DFT relaxed the lowest that it found, with the ceramic's lower half held and the film's outer layers rigid. There is no dipole correction. Each material's crystal and surface energy, and an insulator's band edges, were calculated once beforehand, and aren't among this design's timed runs.", "check_against_measurements": {"summary": "The work of adhesion was compared with published wetting, mostly read at second hand (Harding 1970, Ogino 1973, Li 1992, Gladkikh 2015, and others). Nearly all is of liquid drops, whose works were divided by 0.78, the median ratio of the liquids' measured tensions to the calculated surface energies. On 46 pairs, changes were 0.73 J/m² off, against 0.84 for predicting none, but changes of substrate alone were no better than predicting none, and Fe, Co and Ni on silica came out about 1 J/m² too low. So the least change is supported only for a change of metal. A single contact angle, fitted to all pairs, does better, at 0.60. Pairs that reacted in the laboratory were left out, though some are allowed here, such as Ti on MgO. The angle was not scored, and the height and the barrier are unchecked. Three pairs that were found later, on Y₂O₃ and BaTiO₃, were missed by 0.4 to 0.6 J/m², and leave those figures nearly as they are. Only 16 of the listed crystals were compared, so the rest are unchecked, as are films of Sb, Bi and compounds.", "properties": {"work of adhesion": {"bar": "missed, with an error in a change of 0.73 J/m² where at most 0.45 was allowed, and 73% of signs right where 80% were needed", "least_change_taken_as_resolved": "0.8 J/m²"}}, "failed": {"a work of adhesion's change between two substrates": "an error in a change of 0.68 J/m², against a bar of 0.45 and 0.60 for predicting no change"}}, "warnings": ["To fit the cell, the film is strained by over 7% in one direction, far more than a thick film would hold. The work to part is that strained film's, while the metal's surface energy, which sets the contact angle and caps the work of adhesion, is the unstrained one."], "work_of_adhesion_J_per_m2": 0.83, "work_to_part_J_per_m2": 0.83, "work_to_part_before_sides_relax_J_per_m2": 1.03, "work_to_part_by_PET_MAD_J_per_m2": 0.37, "given_back_as_sides_relax_J_per_m2": {"film": 0.03, "ceramic": 0.17}, "contact_angle_degrees": 134, "metal_surface_energy_J_per_m2": 2.67, "ceramic_surface_energy_mean_of_both_faces_J_per_m2": 0.94, "first_layer_above_highest_ceramic_atom_angstrom": 2.05, "first_layer_to_nearest_ceramic_atom": {"Rh–O": {"least_angstrom": 2.14, "mean_angstrom": 2.79, "film_atoms": 12, "film_atoms_near_the_least": 4, "near_means_within_angstrom": 0.35}, "Rh–Sc": {"least_angstrom": 3.24, "mean_angstrom": 3.7, "film_atoms": 12, "film_atoms_near_the_least": 5, "near_means_within_angstrom": 0.35}, "Rh–P": {"least_angstrom": 3.24, "mean_angstrom": 3.72, "film_atoms": 12, "film_atoms_near_the_least": 5, "near_means_within_angstrom": 0.35}}, "in_the_top_angstrom_of_a_cell_of_the_bare_face": "2 O", "area_angstrom2": 76.0, "film_principal_strains": [0.0807, -0.0567], "angle_as_laid_between_film_shortest_in_plane_bond_and_face_shortest_repeat_degrees": 0.0, "k_mesh": [4, 2, 1], "electron_barrier_with_HSE06_edges_eV": 2.49, "ceramic_HSE06_gap_on_its_mesh_eV": 6.75, "barrier_range_over_the_middle_atoms_eV": 0.24, "barrier_definition": "The bulk's HSE06 conduction edge, lined up on the electrostatic potential at the slab's middle atoms, less the slab's r²SCAN+rVV10 Fermi level. The range is the span of those atoms' line-ups. That span is between single sites of a thin, relaxed slab, and isn't the mean's error. In 173 test designs the innermost atoms alone moved the mean by at most about 0.25 eV.", "bulk_HSE06_and_r2SCAN_edges_seconds_on_16_CPUs": 99, "crystals": ["ScPO₄ is indexed in I41/amd, with a = 6.565 Å, c = 5.790 Å, as DFT relaxed it. It started from the Crystallography Open Database's entry 9001949, which PET-MAD relaxed first."], "structure_relaxed_by_PET_MAD": {"cell_angstrom": [[5.79, 0.0, 0.0], [0.0, 13.13, 0.0], [0.0, 0.0, 28.515]], "elements": ["O", "O", "O", "O", "Sc", "Sc", "Sc", "Sc", "P", "P", "O", "O", "P", "P", "O", "O", "O", "O", "O", "O", "O", "O", "O", "O", "O", "O", "O", "O", "Sc", "Sc", "Sc", "Sc", "P", "P", "P", "P", "O", "O", "O", "O", "O", "O", "O", "O", "O", "O", "O", "O", "O", "O", "O", "O", "Sc", "Sc", "Sc", "Sc", "P", "P", "P", "P", "O", "O", "O", "O", "O", "O", "O", "O", "O", "O", "O", "O", "Rh", "Rh", "Rh", "Rh", "Rh", "Rh", "Rh", "Rh", "Rh", "Rh", "Rh", "Rh", "Rh", "Rh", "Rh", "Rh", "Rh", "Rh", "Rh", "Rh", "Rh", "Rh", "Rh", "Rh", "Rh", "Rh", "Rh", "Rh", "Rh", "Rh", "Rh", "Rh", "Rh", "Rh", "Rh", "Rh", "Rh", "Rh", "Rh", "Rh", "Rh", "Rh", "Rh", "Rh", "Rh", "Rh", "Rh", "Rh"], "positions_angstrom": [[3.948, 0.001, 5.501], [3.948, 6.566, 5.501], [3.288, 3.282, 5.5], [3.288, 9.847, 5.5], [1.54, 3.284, 6.745], [1.54, 9.849, 6.745], [5.697, 0.0, 6.744], [5.697, 6.565, 6.744], [2.901, 0.0, 6.591], [2.901, 6.565, 6.591], [1.876, 5.397, 6.571], [1.876, 11.962, 6.571], [4.336, 3.283, 6.59], [4.336, 9.848, 6.59], [1.878, 1.169, 6.576], [1.878, 7.734, 6.576], [5.36, 2.115, 6.573], [5.36, 8.68, 6.573], [5.359, 4.452, 6.573], [5.359, 11.017, 6.573], [3.805, 13.128, 7.872], [3.805, 6.563, 7.872], [3.431, 3.284, 7.872], [3.431, 9.849, 7.872], [0.467, 13.129, 8.785], [0.467, 6.564, 8.785], [0.98, 3.283, 8.785], [0.98, 9.848, 8.785], [4.342, 0.0, 9.972], [4.342, 6.565, 9.972], [2.895, 3.282, 9.972], [2.895, 9.848, 9.972], [5.79, 3.282, 9.972], [5.79, 9.848, 9.972], [1.447, 0.0, 9.972], [1.447, 6.565, 9.972], [4.815, 4.47, 9.972], [4.815, 11.035, 9.972], [2.422, 5.378, 9.972], [2.422, 11.943, 9.972], [4.815, 2.095, 9.972], [4.815, 8.66, 9.972], [2.422, 1.187, 9.972], [2.422, 7.752, 9.972], [0.975, 3.29, 11.176], [0.963, 9.851, 11.182], [0.474, -0.006, 11.176], [0.482, 6.561, 11.181], [3.412, 3.302, 12.1], [3.392, 9.848, 12.093], [3.833, 13.103, 12.096], [3.837, 6.561, 12.091], [1.517, 3.279, 13.253], [1.454, 9.848, 13.253], [5.739, 13.125, 13.246], [5.777, 6.56, 13.246], [2.864, 13.128, 13.295], [2.902, 6.576, 13.312], [4.389, 3.273, 13.292], [4.325, 9.834, 13.316], [1.877, 1.177, 13.282], [1.883, 7.735, 13.327], [5.38, 2.097, 13.28], [5.343, 8.674, 13.332], [1.928, 5.381, 13.364], [1.864, 11.95, 13.329], [5.377, 4.458, 13.333], [5.305, 11.026, 13.368], [3.845, 13.17, 14.464], [3.946, 6.62, 14.432], [3.414, 3.223, 14.466], [3.278, 9.799, 14.436], [4.226, 2.8, 16.562], [7.204, 2.766, 16.556], [5.823, 4.922, 16.539], [4.344, 7.092, 16.522], [8.532, 4.983, 16.616], [7.112, 7.156, 16.546], [5.75, 9.333, 16.531], [4.38, 11.537, 16.609], [8.661, 9.345, 16.545], [7.109, 11.52, 16.545], [5.791, 0.613, 16.592], [8.606, 0.54, 16.531], [4.264, 1.215, 18.688], [7.253, 1.186, 18.667], [5.734, 3.357, 18.667], [4.302, 5.565, 18.69], [8.61, 3.417, 18.728], [7.156, 5.601, 18.711], [5.67, 7.765, 18.665], [4.303, 9.979, 18.706], [8.657, 7.78, 18.659], [7.185, 9.931, 18.667], [5.752, 12.164, 18.717], [8.626, 12.128, 18.699], [4.288, -0.341, 20.827], [7.183, -0.341, 20.827], [5.736, 1.847, 20.827], [4.288, 4.035, 20.827], [8.631, 1.847, 20.827], [7.183, 4.035, 20.827], [5.736, 6.224, 20.827], [4.288, 8.412, 20.827], [8.631, 6.224, 20.827], [7.183, 8.412, 20.827], [5.736, 10.6, 20.827], [8.631, 10.6, 20.827], [4.288, 2.576, 23.014], [7.183, 2.576, 23.014], [5.736, 4.765, 23.014], [4.288, 6.953, 23.014], [8.631, 4.765, 23.014], [7.183, 6.953, 23.014], [5.736, 9.141, 23.014], [4.288, 11.33, 23.014], [8.631, 9.141, 23.014], [7.183, 11.33, 23.014], [5.736, 0.388, 23.014], [8.631, 0.388, 23.014]]}, "structure_relaxed_by_DFT": {"cell_angstrom": [[5.79, 0.0, 0.0], [0.0, 13.13, 0.0], [0.0, 0.0, 28.515]], "elements": ["O", "O", "O", "O", "Sc", "Sc", "Sc", "Sc", "P", "P", "O", "O", "P", "P", "O", "O", "O", "O", "O", "O", "O", "O", "O", "O", "O", "O", "O", "O", "Sc", "Sc", "Sc", "Sc", "P", "P", "P", "P", "O", "O", "O", "O", "O", "O", "O", "O", "O", "O", "O", "O", "O", "O", "O", "O", "Sc", "Sc", "Sc", "Sc", "P", "P", "P", "P", "O", "O", "O", "O", "O", "O", "O", "O", "O", "O", "O", "O", "Rh", "Rh", "Rh", "Rh", "Rh", "Rh", "Rh", "Rh", "Rh", "Rh", "Rh", "Rh", "Rh", "Rh", "Rh", "Rh", "Rh", "Rh", "Rh", "Rh", "Rh", "Rh", "Rh", "Rh", "Rh", "Rh", "Rh", "Rh", "Rh", "Rh", "Rh", "Rh", "Rh", "Rh", "Rh", "Rh", "Rh", "Rh", "Rh", "Rh", "Rh", "Rh", "Rh", "Rh", "Rh", "Rh", "Rh", "Rh"], "positions_angstrom": [[3.948, 0.001, 5.501], [3.948, 6.566, 5.501], [3.288, 3.282, 5.5], [3.288, 9.847, 5.5], [1.54, 3.284, 6.745], [1.54, 9.849, 6.745], [5.697, 0.0, 6.744], [5.697, 6.565, 6.744], [2.901, 0.0, 6.591], [2.901, 6.565, 6.591], [1.876, 5.397, 6.571], [1.876, 11.962, 6.571], [4.336, 3.283, 6.59], [4.336, 9.848, 6.59], [1.878, 1.169, 6.576], [1.878, 7.734, 6.576], [5.36, 2.115, 6.573], [5.36, 8.68, 6.573], [5.359, 4.452, 6.573], [5.359, 11.017, 6.573], [3.805, 13.128, 7.872], [3.805, 6.563, 7.872], [3.431, 3.284, 7.872], [3.431, 9.849, 7.872], [0.467, 13.129, 8.785], [0.467, 6.564, 8.785], [0.98, 3.283, 8.785], [0.98, 9.848, 8.785], [4.342, 0.0, 9.972], [4.342, 6.565, 9.972], [2.895, 3.282, 9.972], [2.895, 9.848, 9.972], [5.79, 3.282, 9.972], [5.79, 9.848, 9.972], [1.447, 0.0, 9.972], [1.447, 6.565, 9.972], [4.815, 4.47, 9.972], [4.815, 11.035, 9.972], [2.422, 5.378, 9.972], [2.422, 11.943, 9.972], [4.815, 2.095, 9.972], [4.815, 8.66, 9.972], [2.422, 1.187, 9.972], [2.422, 7.752, 9.972], [0.984, 3.291, 11.157], [0.972, 9.851, 11.164], [0.464, -0.008, 11.157], [0.474, 6.563, 11.164], [3.401, 3.313, 12.066], [3.383, 9.856, 12.049], [3.843, 13.103, 12.069], [3.849, 6.563, 12.045], [1.513, 3.276, 13.289], [1.449, 9.852, 13.246], [5.731, 13.142, 13.28], [5.778, 6.567, 13.249], [2.848, 13.132, 13.245], [2.902, 6.582, 13.258], [4.395, 3.281, 13.242], [4.325, 9.842, 13.266], [1.872, 1.186, 13.213], [1.891, 7.744, 13.261], [5.372, 2.099, 13.214], [5.336, 8.68, 13.273], [1.939, 5.385, 13.319], [1.858, 11.95, 13.274], [5.379, 4.467, 13.28], [5.293, 11.037, 13.32], [3.802, 13.177, 14.441], [3.946, 6.626, 14.379], [3.435, 3.232, 14.43], [3.275, 9.806, 14.386], [4.201, 2.806, 16.47], [7.208, 2.753, 16.484], [5.85, 4.914, 16.485], [4.329, 7.071, 16.442], [8.502, 4.986, 16.548], [7.097, 7.165, 16.513], [5.736, 9.317, 16.495], [4.413, 11.541, 16.539], [8.697, 9.361, 16.462], [7.078, 11.502, 16.489], [5.814, 0.62, 16.515], [8.618, 0.518, 16.446], [4.266, 1.212, 18.611], [7.269, 1.19, 18.608], [5.725, 3.363, 18.605], [4.294, 5.563, 18.622], [8.633, 3.411, 18.659], [7.169, 5.6, 18.666], [5.665, 7.768, 18.619], [4.286, 9.979, 18.646], [8.663, 7.778, 18.594], [7.195, 9.94, 18.612], [5.746, 12.166, 18.668], [8.637, 12.131, 18.631], [4.29, -0.34, 20.747], [7.185, -0.34, 20.747], [5.738, 1.848, 20.747], [4.29, 4.037, 20.747], [8.633, 1.848, 20.747], [7.185, 4.037, 20.747], [5.738, 6.225, 20.747], [4.29, 8.414, 20.747], [8.633, 6.225, 20.747], [7.185, 8.414, 20.747], [5.738, 10.602, 20.747], [8.633, 10.602, 20.747], [4.29, 2.578, 22.934], [7.185, 2.578, 22.934], [5.738, 4.766, 22.934], [4.29, 6.955, 22.934], [8.633, 4.766, 22.934], [7.185, 6.955, 22.934], [5.738, 9.143, 22.934], [4.29, 11.331, 22.934], [8.633, 9.143, 22.934], [7.185, 11.331, 22.934], [5.738, 0.39, 22.934], [8.633, 0.39, 22.934]]}, "run_times": ["search of a film's placings with PET-MAD (120 atoms): 66 s on 16 vCPUs (AMD EPYC).", "r²SCAN+rVV10 relaxation of a slab, 5 runs (48 to 120 atoms): 45 to 598 s each on 16 vCPUs (AMD EPYC, Intel Xeon).", "r²SCAN+rVV10 levels of a slab (120 atoms): 245 s on 16 vCPUs (Intel Xeon)."]}